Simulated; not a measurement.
{"formula": "CrZn3", "space_group": "Cmcm", "property": "magnetocrystalline anisotropy and orbital moments", "method": {"name": "r²SCAN with spin–orbit coupling, in the projected form, by second variation, summed by tetrahedra", "program": "dft", "known_error": "On 20 ferromagnetic metals in our tests, given their measured structures and orders, it had the measured easy direction for 16 and the anisotropy constant within a factor of two for 10, but another order can reverse its sign. r²SCAN has no unique form for spins that can tilt. On 60 random magnets with small cells, in the DFT code but with smearing, older PAW data and coarser k-meshes, the spin–orbit part in its multicollinear form, which we trust less, differed from the projected form's by a median of 21%, and had the other sign for 6. In the projected form, second variation came within 10% of self-consistent runs for 56 of the 58 of those that had both."}, "notes": ["In the calculated order, spins are opposed in all of the Cr–Cr pairs at 3.79 Å and in none at 3.95 Å. The real crystal's pattern can be another.", "The anisotropy is for 0 K, and includes the dipolar energy. We haven't tested the orbital moments against measurements.", "The remaining notes are on the crystal's structure and ground state.", "r²SCAN puts the magnetic metals Cr, Fe and Co too low in energy beside many of their compounds, so one that has been made can seem unstable, most of all where that element is among its competing phases.", "r²SCAN can give a metal moments that are too large, or that the real one lacks, and can choose the wrong order."], "structure": {"cell": {"a": 5.456, "b": 9.564, "c": 4.352}, "sites": [["Cr", "4c", 0, 0.1724, 0.25], ["Zn", "4c", 0, 0.6624, 0.25], ["Zn", "8g", 0.2542, 0.4194, 0.25]], "relaxed_in": "r²SCAN", "starting_structure": "a calculated one from the Open Quantum Materials Database"}, "values": {"anisotropy_constant_MJ_per_m3": 0.083, "anisotropy_energy_meV_per_magnetic_atom": 0.029, "easy_axis": "c", "hard_axis": "a", "direction_is_clear_of_the_k_point_error": true, "orbital_moments_μB": {"spins along c": {"Cr": -0.019}, "spins along b": {"Cr": -0.018}}}, "ground_state": {"method": "r²SCAN", "program": "dft", "energy_above_hull_meV_per_atom": 64, "magnetic_order": "antiferromagnetic"}, "notes_on_the_results": {"notes": ["Spin–orbit coupling is added to the collinear state by second variation. In r²SCAN the spin moments within atomic spheres are Cr ±3.45 μB.", "The easiest direction is c. Spins along b cost 0.0294 meV per magnetic atom more, and along a, the hardest, 0.0525. The barrier between the first two is K = 0.083 MJ/m³, to within about 0.005 from the k-points and how they are summed.", "In meV per magnetic atom, the energy along b less that along c is made of +0.0137 from spin–orbit coupling in second variation with smearing, +0.0017 from removing the smearing and +0.0139 from the dipolar fields between the atoms (without a sample's shape). Half the change in each element's spin–orbit energy is Cr +0.0178, Zn −0.0039. That splits what two elements cause together equally between them, and would add up to the first part if second order were exact.", "Orbital moments are means over a site's atoms, projected on orthogonalised (Löwdin) atomic orbitals, in second variation, and positive where parallel to the atom's spin.", "The dipolar part is summed over the spin density of the run without spin–orbit coupling. It leaves out each atom's field on itself, taking an atom to be all the points that lie nearest to it. With touching spheres as the atoms, it would be +0.0140 meV per magnetic atom, in place of +0.0139.", "In its projected form, r²SCAN sees the spin density only along the direction that is being tested, so a tilt of the spins away from that direction has no exchange field.", "The finest k-mesh has 1,728 points. The directions' energies are summed on it by tetrahedra, which have no smearing but converge more slowly with the k-mesh. The density, the spin and orbital moments and the elements' shares have a Gaussian smearing of 0.1 eV. The PAW data and the cutoff, of 528 eV, are the defaults of the DFT code."]}, "run_times": {"this_property": ["r²SCAN single point (16 atoms, 216 k-points, spin-polarised): 11 s on 8 vCPUs (Intel Xeon).", "NumPy and SciPy, dipolar sum over the spin density: 4 s on 8 vCPUs (Intel Xeon).", "r²SCAN single point with force-theorem magnetic anisotropy, continued from the converged state (16 atoms, 216 k-points, 1,728-point k-mesh for the non-self-consistent bands, spin-polarised): 3.4 min on 8 vCPUs (Intel Xeon).", "Together these used 29 vCPU-minutes."]}}